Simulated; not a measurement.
{"formula": "Mg2Si2As3P", "space_group": "C2", "property": "Seebeck coefficient against doping and temperature", "of": {"carriers": "holes"}, "method": {"name": "Boltzmann equation at a constant relaxation time, on r²SCAN's bands with spin–orbit coupling", "program": "The DFT code and BoltzTraP2 26.3.1"}, "notes": ["BoltzTraP2 interpolated the bands from 382 k-points that symmetry leaves distinct, and misses further points near the edges by about 2 meV.", "Each mass is that of one parabolic band with as many holes and the same conductivity or Seebeck coefficient.", "The values without an axis are for grains of all orientations side by side. In so low a symmetry the axes are the conductivity's principal ones, which are found anew at each doping and temperature.", "While one sign of carrier conducts, the coefficient depends on how the relaxation time changes with energy, and not on its length. The second set of values has scattering in proportion to the density of states, which in doped crystals missed measurements by more, nearly always falling short, and sometimes had the wrong sign.", "Doping only moves the Fermi level in the static crystal's bands, which is crude at 10²¹ per cm³. Phonon drag and polarons are left out, and whether the crystal can be so doped or so heated isn't calculated.", "The remaining notes are on the crystal's structure and ground state.", "The gap in r²SCAN is typically 20 to 30% too narrow, by our tests."], "caution": "Some of these results are doubtful; see the notes after them.", "structure": {"cell": {"a": 12.021, "b": 5.885, "c": 5.848, "beta": 118.53}, "sites": [["Mg", "4c", 0.1212, 0, 0.8647], ["Si", "4c", 0.123, 0.4879, 0.3784], ["As", "2a", 0, 0.7034, 0], ["As", "4c", 0.2501, 0.7409, 0.7149], ["P", "2b", 0, 0.2853, 0.5]], "relaxed_in": "r²SCAN", "starting_structure": "a calculated one from the Open Quantum Materials Database"}, "values": {"net_doping_per_cm3": [1e+18, 1e+19, 1e+20, 1e+21], "seebeck_coefficient_microvolt_per_K": {"300 K": [395, 218, 129, 80], "600 K": [600, 408, 249, 127], "900 K": [708, 511, 323, 159]}, "seebeck_coefficient_with_scattering_by_density_of_states_microvolt_per_K": {"300 K": [301, 120, 13, 2], "600 K": [435, 242, 80, 11], "900 K": [537, 341, 157, 35]}, "seebeck_coefficient_by_axis_microvolt_per_K": {"best conducting": {"300 K": [374, 195, 107, 84], "600 K": [574, 384, 250, 133], "900 K": [713, 517, 331, 164]}, "second": {"300 K": [416, 238, 145, 83], "600 K": [617, 422, 258, 128], "900 K": [715, 518, 328, 158]}, "third": {"300 K": [416, 240, 138, 69], "600 K": [618, 425, 237, 118], "900 K": [694, 496, 307, 154]}}, "conductivity_over_relaxation_time_1e18_per_ohm_m_s": {"300 K": [0.063, 0.58, 4.4, 33], "600 K": [0.042, 0.42, 3.7, 28], "900 K": [0.03, 0.3, 2.9, 23]}, "conductivity_over_relaxation_time_by_axis_1e18_per_ohm_m_s": {"best conducting": {"300 K": [0.093, 0.83, 4.9, 40], "600 K": [0.05, 0.49, 4.1, 34], "900 K": [0.034, 0.34, 3.3, 28]}, "second": {"300 K": [0.048, 0.46, 4.2, 33], "600 K": [0.039, 0.39, 3.5, 28], "900 K": [0.029, 0.29, 2.8, 23]}, "third": {"300 K": [0.048, 0.46, 4.1, 26], "600 K": [0.038, 0.38, 3.5, 23], "900 K": [0.028, 0.27, 2.6, 19]}}, "undoped_seebeck_coefficient_microvolt_per_K": {"900 K": -352}, "undoped_seebeck_coefficient_with_scattering_by_density_of_states_microvolt_per_K": {"900 K": -712}, "undoped_seebeck_coefficient_by_axis_microvolt_per_K": {"best conducting": {"900 K": -288}, "second": {"900 K": -375}, "third": {"900 K": -395}}, "undoped_conductivity_over_relaxation_time_1e18_per_ohm_m_s": {"900 K": 0.00044}, "undoped_conductivity_over_relaxation_time_by_axis_1e18_per_ohm_m_s": {"best conducting": {"900 K": 0.00046}, "second": {"900 K": 0.00044}, "third": {"900 K": 0.00043}}, "undoped_carriers_of_each_sign_per_cm3": {"900 K": 4400000000000000.0}, "fermi_level_below_the_valence_band_top_eV": {"300 K": [-0.05, 0.02, 0.12, 0.26], "600 K": [-0.19, -0.07, 0.06, 0.23], "900 K": [-0.39, -0.21, -0.02, 0.19]}, "conductivity_mass_in_electron_masses": {"300 K": [0.45, 0.48, 0.64, 0.86], "600 K": [0.67, 0.68, 0.76, 1.0], "900 K": [0.93, 0.94, 0.98, 1.2]}, "seebeck_mass_in_electron_masses": {"300 K": [0.47, 0.52, 1.1, 2.8], "600 K": [1.1, 1.2, 1.6, 2.4], "900 K": [1.8, 1.8, 1.9, 2.2]}, "highest_power_factor_over_relaxation_time_1e10_W_per_m_K2_s": {"300 K": 21, "600 K": 46, "900 K": 59}, "doping_at_that_power_factor_per_cm3": {"300 K": 1e+21, "600 K": 9e+20, "900 K": 9e+20}, "seebeck_coefficient_at_that_power_factor_microvolt_per_K": {"300 K": 81, "600 K": 134, "900 K": 165}, "with_a_coefficient_of_at_least_100_microvolt_per_K": {"highest_power_factor_over_relaxation_time_1e10_W_per_m_K2_s": {"300 K": 17}, "doping_at_that_power_factor_per_cm3": {"300 K": 5e+20}, "seebeck_coefficient_at_that_power_factor_microvolt_per_K": {"300 K": 101}}, "gap_of_these_bands_eV": 1.5}, "ground_state": {"method": "r²SCAN", "program": "dft", "energy_above_hull_meV_per_atom": 2, "magnetic_order": "none"}, "notes_on_the_results": {"notes": ["The bands have a gap of 1.50 eV, against a gap of 1.53 eV without spin–orbit coupling.", "Within 0.3 eV of their top, the valence bands have maxima at Γ (one valley), at a point near k = (0, 0.61, 0) (2 valleys, with one spin, 0.23 eV lower), at Γ (one valley, 0.24 eV lower) and at a point near k = (0, 0.61, 0) (2 valleys, with one spin, 0.25 eV lower). Here k is in the reciprocal axes of the conventional cell. Valleys with a barrier of under 15 meV between them count as one. Where the coupling parts the spins, a valley that is named for a point may lie beside it.", "The undoped values hang on the gap, and the coefficient above all on the assumption that electrons and holes have the same relaxation time. At 900 K they hold only for a perfect crystal, since a real one's defects can outnumber so few carriers. At 300 and 600 K the gap is too wide for the sums to give them.", "The highest power factor is sought among the dopings of 10¹⁷ to 10²¹ per cm³ that give the coefficient the carriers' own sign, and leave the Fermi level within 0.5 eV of the gap. At 300 K its coefficient is under 100 μV/K in size, so the carriers' own conduction of heat would leave a poor thermoelectric."], "on_the_method": {"known_error": "In our only tests with gaps over 1 eV in r²SCAN, on three oxides and TiCoSb, whose gaps reach 2.2 eV, it fell short of all 14 measured coefficients, typically by a third."}}, "run_times": {"this_property": ["r²SCAN+SOC single point with band energies, 4 runs (8 atoms, 60 k-points): from 10 s (bands at 5 k-points) to 44 s (bands at 172 k-points) on 16 vCPUs (AMD EPYC), summing to 1.9 min.", "BoltzTraP2, band interpolation and Boltzmann transport (8 atoms, 16 bands, 382 irreducible k-points): 32 s on 4 vCPUs (Intel Xeon).", "BoltzTraP2, band interpolation and search for valleys (8 atoms, 16 bands, 382 irreducible k-points): 21 s on 4 vCPUs (Intel Xeon).", "Together these used 34 vCPU-minutes."]}}